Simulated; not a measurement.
{"formula": "Cu2CdGeTeS3", "space_group": "Cm", "property": "band gap", "method": {"name": "HSE06, without phonons or spin–orbit coupling, but for the values that name the coupling", "program": "dft", "known_error": "In our tests on 80 compounds of Cu or Ag, HSE06 missed the measured gap by 0.35 eV on average, and was usually too narrow."}, "notes": ["The change that spin–orbit coupling makes to the gap is from HSE06 made self-consistent with it."], "structure": {"cell": {"a": 8.033, "b": 7.992, "c": 6.672, "beta": 125.58}, "sites": [["Cu", "4b", 0, 0.2234, 0], ["Cd", "2a", 0.4881, 0, 0.4547], ["Ge", "2a", 0.9656, 0, 0.4669], ["Te", "2a", 0.3575, 0, 0.7596], ["S", "2a", 0.8784, 0, 0.7346], ["S", "4b", 0.3474, 0.2754, 0.2073]], "relaxed_in": "r²SCAN", "starting_structure": "a calculated one from the Open Quantum Materials Database"}, "values": {"band_gap_eV": 1.21, "gap_type": "direct", "valence_top_at": "Γ", "conduction_bottom_at": "Γ", "least_direct_gap_eV": 1.21, "band_gap_with_spin_orbit_eV": 1.16, "least_direct_gap_with_spin_orbit_eV": 1.16}, "ground_state": {"method": "r²SCAN", "program": "dft", "energy_above_hull_meV_per_atom": 41, "band_gap_eV": 0.5, "band_gap_with_spin_orbit_eV": 0.49, "magnetic_order": "none"}, "run_times": {"this_property": ["HSE06 single point with band energies (8 atoms, 80 k-points, bands at 2 k-points): 35 s on 16 vCPUs (AMD EPYC).", "HSE06 single point (8 atoms, 3×3×3 k-mesh): 13 s on 16 vCPUs (Intel Xeon).", "HSE06+SOC single point (8 atoms, 3×3×3 k-mesh): 49 s on 16 vCPUs (AMD EPYC).", "Together these used 26 vCPU-minutes."]}}